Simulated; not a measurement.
{"formula": "Cu2AuZn5", "space_group": "Fmmm", "property": "electric field gradients and quadrupole couplings", "method": {"name": "r²SCAN", "program": "dft", "known_error": "These runs use's own PAW data, which differ from the ground state's."}, "notes": ["The gradients are for atoms at rest. Vzz is the tensor's principal value of largest size. A coupling is the size of eQVzz/h, for the isotope's tabulated quadrupole moment Q (Stone, IAEA, INDC(NDS)-0833, 2021). A site's number counts its element's sites in the structure's order.", "Spin–orbit coupling is left out, which can move the gradients at and beside Au. In our tests it moved some heavy elements' by next to nothing, and Bi's in Bi₂Se₃ by over half."], "caution": "Some of these results are doubtful; see the notes after them.", "values": {"sites": {"Cu": {"Vzz_1e21_V_per_m2": 1.19, "asymmetry": 0.87, "isotope": "63Cu", "quadrupole_coupling_size_MHz": 6.33, "highest_NQR_line_MHz": 3.54}, "Au": {"Vzz_1e21_V_per_m2": -2.55, "asymmetry": 0.55, "Vzz_axis": "along c (towards a neighbouring Cu)", "isotope": "197Au", "quadrupole_coupling_size_MHz": 33.7, "highest_NQR_line_MHz": 17.7}, "Zn1": {"Vzz_1e21_V_per_m2": 3.48, "asymmetry": 0.08, "isotope": "67Zn", "quadrupole_coupling_size_MHz": 10.3, "highest_NQR_line_MHz": 3.07}, "Zn2": {"Vzz_1e21_V_per_m2": -0.6, "asymmetry": 0.96, "isotope": "67Zn", "quadrupole_coupling_size_MHz": 1.78, "highest_NQR_line_MHz": 0.474}}}, "structure": {"cell": {"a": 5.491, "b": 7.128, "c": 11.161}, "sites": [["Cu", "8i", 0, 0, 0.2549], ["Au", "4a", 0, 0, 0], ["Zn", "4b", 0, 0, 0.5], ["Zn", "16j", 0.25, 0.25, 0.1336]], "relaxed_in": "r²SCAN", "starting_structure": "a calculated one from the Alexandria database"}, "ground_state": {"method": "r²SCAN", "program": "dft", "energy_above_hull_meV_per_atom": 41, "magnetic_order": "none"}, "notes_on_the_results": {"notes": ["At Au, a coarser mesh of k-points changes the gradient by 13%.", "By Löwdin's projections in the DFT code, Au's d orbitals hold 9.76 electrons, and dxy + dx²−y² − (dxz + dyz)/2 − dz² is −0.01, with z along the axis of Vzz. These counts move charge from anions to cations, so they compare only between sites with like neighbours, and to about 0.03 electron. A positive imbalance makes Vzz more positive, but uneven p orbitals, which aren't counted, often outweigh it.", "The gradient at Au is less sure than the known error says. Those of linear gold(I) were 11 to 38% too small, and those of square-planar gold(III) up to 1.9 mm/s off, most of all where the measured one is near zero.", "At Cu, Zn1 and Zn2, a coarser mesh of k-points may change the gradient by up to a quarter, or by 0.04 × 10²¹ V/m² where it is small.", "Where the asymmetry is near 1, Vzz's sign and axis say little.", "The remaining notes are on the crystal's structure and ground state.", "Started from a learned potential's guess instead, DFT relaxes the crystal into another form, with space group I4/mmm and 13.62 Å³ per atom, which is 9 meV per atom lower, and which the energy above the hull doesn't count."]}, "run_times": {"this_property": ["r²SCAN single point with electric field gradients (8 atoms, 3,888 k-points): 72 s on 4 vCPUs (Intel Xeon).", "r²SCAN single point with electric field gradients on a coarser k-mesh as a check (8 atoms, 1,620 k-points): 41 s on 4 vCPUs (Intel Xeon).", "r²SCAN single point (8 atoms, 972 k-points): 41 s on 4 vCPUs (AMD EPYC).", "Together these used 10 vCPU-minutes."]}}